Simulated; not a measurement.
{"material": "amorphous Zn₇₀Zr₃₀ oxide", "family": "amorphous oxide semiconductors", "design": {"base": "Zn", "second": "Zr", "second_percent": 30, "third": null, "third_percent": 0, "fourth": null, "fourth_percent": 0}, "nominal_atomic_percent": {"O": 56.52, "Zn": 30.43, "Zr": 13.04}, "method": "One cell of this glass, which learned potentials quenched from the melt and DFT then relaxed. One cell's values scatter about the glass's. Springs kept the hot anions from pairing. So fast a quench leaves more disorder than a real glass has, and the composition may really crystallise or unmix. VASP then calculated the cells in r²SCAN+rVV10 at one k-point, without spin. A cell counts as relaxed if no force is over 0.15 eV/Å. A learned potential proposes how the ions follow a strain or a field, and directions in which it slides are pinned. That can leave one cell's modulus a fifth too high. The moduli are Voigt's averages, an upper bound. Neighbours are counted within 1.32 times the cation's usual distance to its three nearest anions, and their means are over the cations. The mean bond length averages each kind of bond's median. The formation energy is from the elements' crystals and molecules, whose runs had their own cutoff and k-meshes, with no correction. The electrons' responses are plain r²SCAN's. ε∞ is from our DFT code, by perturbation theory on a 3×3×3 mesh, with the cells as VASP had relaxed them. The ions' part of κ is VASP's, with Born charges from a finite field at one k-point. The spectrum is VASP's, of independent electrons on a 3×3×3 mesh, with the empty bands raised by HSE06's shift. Tauc's line is fitted where α is 30,000 to 200,000 per cm, and no gap is given where it ends well below the cells' lowest transitions. The index is at 633 nm, from our DFT code's ε∞, with that spectrum's dispersion.", "check_against_measurements": {"summary": "Against measurements on dense films and bulk glasses of oxides and oxynitrides, this method's mean error, and its root-mean-square error in a change, were: density 1% low and 5% (45 cases); Young's modulus 18% low and 21% (29 cases); index 1% high and 3% (34 cases); dielectric constant κ 3% low and 37% (76 cases); Tauc gap 13% low and 23% (31 cases, and 1 with no value). Over amorphous materials of all sorts, they were 1% high and 2% for 50 bond lengths, and 1% high and 13% for 53 coordination numbers. No formation energy or thermal conductivity was compared. Those cases had ε∞ from VASP's finite field at one k-point, so the index and κ with our DFT code's ε∞ haven't been compared with measurements.", "properties": {"density": {"bar": "met", "least_change_taken_as_resolved": "12%"}, "Young's modulus": {"bar": "missed, with an error in a change of 21% (23% among films), against a bar of 11% and 64% for predicting no change", "least_change_taken_as_resolved": "26%"}, "refractive index": {"bar": "missed, with an error in a change of 4.1% among films, against a bar of 3.5% and 19% for predicting no change", "least_change_taken_as_resolved": "7%"}, "dielectric constant κ": {"bar": "missed, with an error in a change of 37% (45% among films), against a bar of 15% and 90% for predicting no change", "least_change_taken_as_resolved": "57%"}, "mean bond length": {"bar": "missed, with an error in a change of 2.7% among films, against a bar of 2% and 22% for predicting no change", "least_change_taken_as_resolved": "4%"}, "mean coordination number": {"bar": "missed, with an error in a change of 13% (15% among films), against a bar of 10% and 69% for predicting no change", "least_change_taken_as_resolved": "17%"}}}, "known_limit": "In the comparison with measurements, five of nine films with much La or Zr had a calculated κ of 1.6 to 1.8 times the measured one, though two of LaLuO₃ had a third too little. So a rise in κ that comes from adding either may not be real.", "atoms_in_the_cell": {"O": 57, "Zn": 31, "Zr": 13}, "density_g_per_cm3": 5.441, "youngs_modulus_gpa": 102.193, "mean_coordination": 4.773, "mean_bond_length_angstrom": 2.036, "formation_energy_ev_per_atom": -2.332, "static_dielectric_constant": 17.727, "refractive_index": 2.083, "bulk_modulus_gpa": 111.063, "shear_modulus_gpa": 37.944, "electronic_dielectric_constant": 4.185, "hse06_gap_between_levels_at_gamma_ev": 3.664, "failures": [], "structure_from_the_learned_potential": {"cubic_cell_side_angstrom": 10.835, "positions_angstrom": {"O": [[3.225, 5.687, 8.862], [6.867, 7.879, 2.54], [10.594, 2.118, 10.351], [8.279, 8.383, 10.731], [2.534, 2.617, 10.584], [0.5, 4.882, 8.371], [0.166, 1.158, 2.164], [0.719, 5.099, 0.317], [5.656, 10.519, 3.076], [7.294, 5.561, 5.178], [10.748, 6.425, 5.531], [9.427, 9.996, 6.942], [1.843, 3.669, 5.965], [9.19, 7.362, 7.781], [3.86, 9.668, 5.17], [7.131, 2.646, 3.858], [2.051, 7.87, 10.018], [5.755, 3.464, 9.775], [4.186, 8.549, 8.44], [10.015, 3.601, 4.737], [6.372, 10.587, 5.608], [6.131, 3.132, 6.247], [0.87, 1.526, 7.662], [4.639, 7.472, 3.765], [0.176, 8.979, 4.226], [3.903, 5.663, 6.13], [2.565, 10.546, 10.091], [8.845, 10.534, 1.942], [6.024, 0.715, 8.106], [1.172, 0.592, 5.1], [8.193, 8.114, 5.071], [8.712, 0.268, 9.672], [0.779, 8.844, 1.674], [3.798, 5.214, 0.968], [7.015, 8.968, 8.179], [6.869, 5.226, 1.86], [8.729, 1.693, 6.317], [1.239, 8.639, 6.782], [5.68, 8.071, 6.168], [6.257, 5.941, 7.987], [9.01, 4.518, 7.066], [1.878, 3.231, 2.63], [3.175, 10.83, 7.44], [5.946, 10.16, 0.141], [1.808, 6.265, 3.237], [3.059, 0.123, 1.916], [3.921, 7.952, 1.204], [7.303, 1.787, 0.636], [3.92, 1.785, 4.694], [0.135, 9.633, 9.192], [4.935, 2.469, 1.759], [3.594, 2.606, 7.803], [8.529, 5.314, 10.344], [5.879, 6.785, 10.725], [9.469, 6.418, 2.311], [9.126, 3.203, 1.867], [4.646, 4.836, 3.529]], "Zn": [[3.05, 4.433, 7.428], [6.778, 0.758, 9.887], [9.777, 4.856, 1.061], [4.45, 6.766, 7.63], [10.63, 0.744, 9.024], [0.911, 3.546, 9.909], [3.199, 6.259, 4.456], [0.041, 2.805, 3.241], [1.907, 1.677, 1.366], [7.373, 9.487, 1.404], [5.447, 4.774, 5.308], [4.228, 3.518, 0.087], [6.602, 5.174, 9.756], [5.983, 8.532, 9.867], [3.717, 3.173, 3.25], [8.162, 6.554, 3.702], [10.424, 0.787, 6.226], [2.848, 1.369, 9.14], [5.89, 1.485, 4.837], [0.294, 7.32, 2.85], [5.552, 2.698, 8.033], [7.707, 0.206, 6.988], [10.577, 10.149, 2.722], [5.057, 0.525, 1.388], [2.002, 5.027, 1.806], [3.876, 6.664, 10.406], [1.911, 9.549, 5.171], [1.405, 6.125, 9.597], [3.743, 0.069, 3.7], [7.983, 6.748, 0.86], [9.431, 5.482, 8.715]], "Zr": [[2.476, 9.224, 0.847], [8.096, 3.438, 5.603], [2.426, 1.728, 6.239], [0.093, 4.661, 6.245], [5.017, 9.911, 7.096], [2.067, 9.262, 8.526], [5.134, 6.425, 2.097], [6.897, 3.234, 1.992], [10.158, 8.319, 5.924], [6.006, 8.873, 4.219], [8.987, 9.129, 9.061], [9.297, 1.36, 0.85], [7.321, 7.067, 6.799]]}}, "structure_relaxed_by_dft": {"cubic_cell_side_angstrom": 10.797, "positions_angstrom": {"O": [[3.219, 5.768, 8.842], [6.851, 7.882, 2.587], [10.564, 2.179, 10.207], [8.432, 8.387, 10.727], [2.674, 2.488, 10.501], [0.592, 4.823, 8.349], [0.214, 1.142, 2.062], [0.791, 5.028, 0.31], [5.63, 10.564, 3.222], [7.297, 5.516, 5.229], [10.586, 6.163, 5.598], [9.555, 9.87, 6.846], [1.956, 3.774, 5.76], [9.167, 7.314, 7.82], [3.795, 9.623, 5.211], [7.112, 2.629, 3.859], [1.852, 7.904, 10.012], [5.764, 3.463, 9.72], [4.186, 8.585, 8.489], [9.945, 3.356, 4.767], [6.234, 10.583, 5.722], [6.028, 3.103, 6.213], [0.474, 2.04, 7.216], [4.6, 7.477, 3.775], [0.168, 8.857, 4.209], [3.891, 5.713, 6.123], [2.724, 10.44, 10.1], [8.838, 10.551, 1.953], [5.378, 0.74, 8.414], [1.163, 0.538, 5.012], [8.154, 8.063, 5.096], [8.612, 0.352, 9.51], [0.747, 8.858, 1.639], [3.861, 5.174, 0.977], [7.082, 9.079, 8.161], [6.883, 5.228, 1.907], [8.498, 1.512, 6.304], [1.278, 8.44, 6.797], [5.651, 8.082, 6.23], [6.212, 5.924, 7.955], [8.956, 4.3, 7.167], [1.892, 3.204, 2.595], [2.901, 0.044, 7.388], [5.998, 10.116, 0.222], [1.821, 6.317, 3.169], [3.094, 0.091, 1.93], [3.944, 7.865, 1.143], [7.322, 1.81, 0.609], [3.851, 1.778, 4.704], [0.141, 9.978, 9.101], [4.984, 2.451, 1.802], [3.444, 2.655, 7.76], [8.546, 5.275, 10.314], [5.973, 6.807, 10.688], [9.434, 6.363, 2.293], [9.147, 3.168, 1.859], [4.619, 4.849, 3.542]], "Zn": [[3.013, 4.503, 7.4], [6.701, 0.799, 9.834], [9.806, 4.815, 1.036], [4.422, 6.843, 7.581], [10.376, 1.091, 8.648], [1.104, 3.478, 9.849], [3.126, 6.223, 4.467], [0.046, 2.782, 3.181], [1.957, 1.64, 1.315], [7.438, 9.421, 1.415], [5.423, 4.794, 5.318], [4.291, 3.469, 0.15], [6.638, 5.159, 9.705], [5.887, 8.581, 9.825], [3.714, 3.165, 3.271], [8.132, 6.492, 3.7], [10.263, 0.797, 5.917], [3.43, 1.212, 9.188], [5.84, 1.443, 4.749], [0.27, 7.312, 2.756], [5.44, 2.782, 7.979], [7.769, 10.613, 6.827], [10.565, 10.14, 2.749], [5.093, 0.498, 1.461], [2.053, 5.01, 1.808], [3.97, 6.591, 10.369], [1.856, 9.467, 5.2], [1.394, 6.128, 9.582], [3.629, 0.071, 3.743], [7.986, 6.729, 0.823], [9.458, 5.416, 8.681]], "Zr": [[2.496, 9.167, 0.869], [8.02, 3.342, 5.663], [2.321, 1.805, 6.203], [0.107, 4.36, 6.305], [4.817, 9.956, 7.093], [1.934, 9.283, 8.554], [5.148, 6.409, 2.132], [6.953, 3.225, 2.0], [10.205, 8.099, 5.911], [5.959, 8.842, 4.271], [9.036, 9.156, 9.045], [9.314, 1.352, 0.757], [7.311, 7.057, 6.808]]}}, "run_times": ["r²SCAN response to a field in our DFT code, 4 runs (99 to 101 atoms): 26 to 28 s each on one H100."]}